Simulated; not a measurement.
{"formula": "Fe4Al13", "space_group": "C2/m", "property": "sound speeds, the Debye temperature, and rough estimates of the thermal conductivity", "method": {"name": "Christoffel's equation for sound, starting from the crystal as relaxed in r²SCAN+D3", "program": "dft", "run_in": "r²SCAN+D3", "by_quantity": ["Debye temperature, longitudinal speed of sound, transverse speed of sound: r²SCAN+D3, from the elastic constants"], "in_general": "The elastic constants, from strained cells in the ground state's own method, give the speeds and the Debye temperature. Cahill's model gives the conductivity of a glass, and Slack's formula a rough one for the crystal, with no scattering calculated and the anharmonicity guessed from Poisson's ratio. In our test on 51 measured crystals, with r²SCAN's elastic constants, Slack's was typically off by a factor of 2.6, either way. The ground state's own program gives the stresses. Our own scripts fit the elastic constants to them, and apply the published formulas."}, "caution": "Some of these results are doubtful; see the notes after them.", "structure": {"cell": {"a": 15.264, "b": 7.967, "c": 12.286, "beta": 107.74}, "sites": [["Fe", "4i", 0.098, 0, 0.5152], ["Fe", "4i", 0.0981, 0, 0.8759], ["Fe", "4i", 0.4102, 0, 0.5123], ["Fe", "4i", 0.4154, 0, 0.1172], ["Fe", "8j", 0.1803, 0.2949, 0.2227], ["Al", "2a", 0, 0, 0], ["Al", "4h", 0, 0.2482, 0.5], ["Al", "4i", 0.02, 0, 0.6703], ["Al", "4i", 0.1734, 0, 0.2171], ["Al", "4i", 0.194, 0, 0.7278], ["Al", "4i", 0.2603, 0, 0.5431], ["Al", "4i", 0.2632, 0, 0.9628], ["Al", "4i", 0.4151, 0, 0.7129], ["Al", "4i", 0.4261, 0, 0.9198], ["Al", "4i", 0.4331, 0, 0.3257], ["Al", "8j", 0.0077, 0.233, 0.1699], ["Al", "8j", 0.1326, 0.2105, 0.3903], ["Al", "8j", 0.1378, 0.2176, 0.0222], ["Al", "8j", 0.1785, 0.2815, 0.8347], ["Al", "8j", 0.1857, 0.284, 0.6115]], "relaxed_in": "r²SCAN+D3", "starting_structure": "a calculated one from the Materials Project"}, "values": {"longitudinal_sound_speed_of_a_polycrystal_in_km/s": 7.52, "shear_sound_speed_of_a_polycrystal_in_km/s": 4.54, "Debye_mean_of_the_sound_speeds_in_km/s": 5.0, "highest_sound_speed_in_any_direction_in_km/s": 8.15, "lowest_sound_speed_in_any_direction_in_km/s": 4.01, "acoustic_impedance_of_a_polycrystal_in_MRayl": 30.2, "Debye_temperature_from_the_elastic_constants_in_K": 619, "least_lattice_thermal_conductivity_at_300_K_by_Cahill's_model_in_W/(m_K)": 1.26, "lattice_thermal_conductivity_at_300_K_by_Slack's_formula_in_W/(m_K)": null}, "notes_on_the_results": {"notes": ["Sound, from the elastic constants by the DFT code's r²SCAN+D3: in a polycrystal 7.52 km/s lengthwise and 4.54 in shear, from a bulk modulus of 116 GPa, a shear modulus of 83.0 GPa and a density of 4.02 g/cm³. Its acoustic impedance is 30.2 MRayl.", "The three waves' speeds in km/s are 7.65, 4.67 and 4.62 along a; 7.16, 4.62 and 4.23 along b; 8.13, 4.67 and 4.26 along c. Over all directions they range from 4.01 to 8.15.", "Debye temperature: 619 K, from a mean speed of 5.00 km/s, which is over the single crystal's directions and weights the slowest waves most.", "Cahill's model gives 1.26 W/(m K) at 300 K for the conductivity that its lattice would have as a glass, which is roughly the least that it could have.", "In r²SCAN+D3 it is a metal, whose electrons carry and scatter heat, so Slack's estimate is left out.", "A strain moves atoms by up to 0.07 Å, so a constant may depend on the strain's size."]}, "run_times": {"this_calculation": ["r²SCAN+D3 relaxation in a fixed cell for the elastic constants, 8 runs (102 atoms, 72 k-points, spin-polarised): from 17 min to 61 min (both of those: 6 steps) on 32 vCPUs, summing to 4.6 h.", "r²SCAN+D3 relaxation in a fixed cell for the elastic constants, 2 runs (102 atoms, 72 k-points, spin-polarised): 95 min (6 steps) and 1.7 h (5 steps) on 16 vCPUs (AMD EPYC).", "r²SCAN+D3 single point for the elastic constants (102 atoms, 72 k-points, spin-polarised): 27 min on 16 vCPUs (AMD EPYC).", "Together these used 209 vCPU-hours."]}}